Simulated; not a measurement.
{"material": "amorphous SiO₂/largely crystalline HfO₂ with an oxide layer of 50% Eu and 50% Rb", "family": "dipole layers between amorphous silica and largely crystalline hafnia", "design": {"dopant": "Eu", "codopant": "Rb", "share": 50}, "added_cations_1e14_per_cm2": {"Eu": 3.63, "Rb": 3.63}, "method": "Learned potentials made this structure. NEP89 quenched the two films, and PET-MAD relaxed them, and then, with every mass set to 25 u, melted the middle of the stack at 5000 K, held it at 3200 K for 4.5 ps, cooled it to 1400 K in 9 ps and then to 100 K, and relaxed it. r²SCAN in VASP at 420 eV (PAW, Γ point, dipole correction) then relaxed it for up to 12 steps, towards 0.12 eV/Å. Atoms tagged 0 stayed where the potentials put them, and those tagged 2 moved as one body. A threshold shift is the vacuum step of a blank, which is the same stack with a layer of HfO₂, less this stack's. The learned potential is poor for open 4f shells, so it melted Y in place of Eu, and only the DFT relaxation tells the two apart. There Eu is trivalent, with its 4f electrons held in the core, so their levels are left out of the gap. Our DFT code has no PAW file of Eu, Gd or Yb with 4f in the core, so VASP calculated these cells. The undoped ones are our DFT code's.", "check_against_measurements": "This method missed its check: for six elements, differences between mean shifts were 0.32 V off, where 0.25 was allowed and predicting no change gives 0.44. That supports a large change's direction, and not its size. The other quantities are unchecked. No measured shift was compared for Eu. No measured shift was compared for Rb.", "limits": "There is no silicon channel, gate metal or fixed charge, and the layer was put at the interface by hand. The potentials have no explicit long-range electrostatics. PET-MAD's energies favour large dipoles more than r²SCAN's do, so it probably exaggerates differences between layers. The slab's free faces can set its gap. The melt's height is fixed by an assumed volume for each oxide, which the added thickness mostly repeats.", "note": "This is one small glass. Its step scatters from glass to glass by 0.6 to 1.2 V, depending on the layer, so only the mean of many is a prediction. A state's shares are of its weight inside VASP's PAW spheres, and another division would give other shares.", "zero_of_the_shifts": "The blank only adds HfO₂ to HfO₂, which should shift nothing, yet its vacuum step lies 0.26 ± 0.05 V from that of the stack with no layer, for an unknown cause. So the zero of these shifts is unsure by about that much, and those from the blank were mostly more negative than the measured ones.", "threshold_shift_of_all_cells_V": {"mean": -1.35, "standard_error": 0.097, "cells": 124, "mean_from_the_stack_with_no_layer": -1.085}, "r2SCAN": {"vacuum_step_hafnia_less_silica_eV": -0.373, "slab_gap_eV": 4.201, "highest_filled_state_shares": {"Si": 0.02, "O": 0.98, "Hf": 0.0, "Rb": 0.01, "Eu": 0.0}, "lowest_empty_state_shares": {"Si": 0.0, "O": 0.14, "Hf": 0.84, "Rb": 0.0, "Eu": 0.02}, "threshold_shift_V": -1.932, "largest_force_left_eV_per_angstrom": 0.135, "dopants": {"Eu": {"effective_coordination_number": 5.17, "oxygen_bond_angstrom": 2.294, "share_of_its_oxygens_on_Si": 0.44, "share_of_its_oxygens_on_Hf": 0.67}, "Rb": {"effective_coordination_number": 4.91, "oxygen_bond_angstrom": 2.845, "share_of_its_oxygens_on_Si": 0.9, "share_of_its_oxygens_on_Hf": 0.2}}, "Si_O_Si_bridges": 42, "oxygens_on_one_Si": 12, "O_O_bonds": 0}, "structure_from_the_learned_potentials": {"cell_angstrom": [10.5, 10.5, 29.0], "elements": "Si O Si Si Si O O Si O O Si O O O O O Si O Si O O O O Si O Si Si O O O O Si O O O Si Si Si O O O Si Si Si Si O Si O O O O O O Si O O Si O O O O O O O O O Si O O Si O O Hf Hf O O O O Hf O Hf O O O O O O O Hf O O O O Hf Hf O O O Hf Hf O O Hf Hf O O O Hf O O O O O O O Hf Hf O Hf O O O O O O O O Hf O Hf O Hf Hf O O Hf O Hf O Hf O Hf Hf O Rb Rb O O Rb O O Eu Rb O Eu Eu O O O Eu", "tags": "0001010000011000011101010110001101000011101101101010110000110100111010112122212111221112112122221221222122112211222122111122111212112112212211111111111111111111", "positions_angstrom": [[4.517, 4.554, 6.072], [3.075, 4.313, 6.765], [4.161, 9.939, 6.089], [8.131, 5.898, 13.012], [8.043, 7.101, 6.154], [4.044, 0.333, 10.153], [4.951, 3.144, 5.415], [3.866, 0.668, 8.57], [1.1, 3.578, 8.432], [8.564, 9.489, 8.52], [5.426, 1.963, 6.432], [8.0, 0.145, 11.118], [9.495, 5.047, 12.687], [9.339, 2.092, 8.16], [1.422, 2.11, 6.324], [8.844, 5.83, 5.558], [1.598, 0.598, 6.905], [7.449, 5.785, 11.506], [3.36, 9.381, 10.81], [8.388, 7.361, 13.53], [9.036, 8.365, 6.216], [3.723, 4.409, 12.74], [6.899, 2.22, 6.998], [1.144, 3.507, 14.583], [2.257, 0.732, 8.384], [6.5, 6.91, 10.833], [8.452, 9.331, 10.165], [7.51, 6.721, 7.652], [4.508, 1.939, 7.786], [8.569, 0.456, 6.263], [0.234, 8.98, 13.36], [0.379, 9.575, 11.892], [5.689, 4.797, 7.179], [5.421, 8.652, 14.359], [2.621, 10.382, 5.87], [6.006, 6.187, 7.951], [9.541, 4.578, 6.274], [8.461, 1.982, 6.779], [7.198, 5.088, 14.078], [5.809, 6.119, 9.558], [9.876, 8.866, 10.777], [9.264, 9.726, 7.053], [5.474, 9.869, 15.484], [3.429, 5.328, 13.982], [1.624, 3.633, 6.879], [8.452, 0.574, 13.892], [8.823, 0.921, 12.339], [5.227, 0.574, 5.617], [10.374, 0.653, 11.988], [0.638, 4.596, 6.014], [6.985, 9.778, 16.175], [5.017, 7.252, 7.23], [5.5, 7.259, 12.034], [4.59, 8.066, 13.091], [9.304, 4.631, 7.907], [4.519, 5.859, 5.081], [5.155, 7.275, 5.604], [0.322, 10.137, 7.098], [0.66, 3.204, 12.983], [4.005, 9.379, 12.347], [6.736, 7.377, 5.22], [10.326, 3.409, 15.583], [4.384, 8.617, 5.182], [4.37, 9.854, 7.728], [7.295, 8.218, 10.341], [10.03, 3.632, 10.414], [9.874, 3.623, 12.064], [8.979, 3.137, 5.757], [3.464, 6.972, 13.572], [10.008, 3.449, 8.792], [1.815, 9.769, 11.194], [2.191, 2.372, 15.04], [3.665, 2.88, 22.399], [1.905, 6.58, 19.741], [8.908, 1.469, 21.914], [3.667, 1.507, 23.873], [1.918, 3.998, 22.097], [3.607, 0.111, 20.139], [0.166, 2.883, 22.394], [5.744, 10.129, 18.818], [5.264, 1.262, 19.79], [4.942, 2.328, 18.073], [5.414, 1.469, 21.913], [3.663, 6.767, 23.844], [0.183, 2.599, 20.136], [5.239, 7.702, 18.25], [7.147, 7.796, 20.118], [1.92, 9.254, 22.085], [5.461, 6.459, 19.805], [8.802, 4.946, 18.246], [7.166, 4.328, 23.918], [2.132, 5.266, 18.098], [3.662, 4.325, 23.919], [0.169, 8.137, 22.365], [5.414, 5.476, 23.483], [8.914, 3.995, 22.102], [1.88, 8.086, 18.342], [3.672, 9.564, 23.903], [8.919, 0.213, 23.491], [10.464, 9.074, 18.41], [5.414, 3.995, 22.107], [0.168, 4.328, 23.912], [7.168, 8.134, 22.369], [3.669, 4.025, 18.633], [0.165, 6.767, 23.837], [5.411, 6.722, 21.891], [3.655, 2.694, 20.267], [7.116, 8.632, 18.017], [5.423, 9.252, 22.088], [1.918, 6.727, 21.887], [0.307, 0.12, 19.724], [8.888, 2.296, 17.998], [7.163, 1.51, 23.875], [0.17, 9.565, 23.903], [0.168, 1.509, 23.864], [9.074, 1.236, 19.749], [3.67, 8.135, 22.367], [7.163, 6.768, 23.846], [7.226, 3.808, 18.53], [3.712, 5.374, 20.095], [9.005, 7.654, 18.234], [7.151, 2.318, 20.07], [8.91, 6.724, 21.888], [7.172, 9.564, 23.908], [0.235, 5.389, 19.889], [7.121, 5.202, 20.066], [2.158, 2.665, 18.119], [1.917, 5.476, 23.476], [0.122, 7.868, 20.253], [7.163, 2.881, 22.4], [2.358, 0.141, 17.989], [6.336, 5.448, 15.866], [8.915, 5.475, 23.478], [5.112, 0.862, 14.986], [8.501, 10.092, 18.81], [5.421, 0.213, 23.492], [1.922, 1.471, 21.912], [8.939, 6.383, 19.789], [8.918, 9.252, 22.086], [1.921, 0.213, 23.489], [7.099, 7.089, 16.534], [1.973, 1.3, 19.682], [3.75, 9.174, 18.615], [5.489, 4.96, 18.089], [1.817, 7.784, 15.567], [5.976, 3.206, 12.204], [8.642, 2.555, 12.285], [3.547, 8.079, 10.008], [2.844, 5.592, 10.305], [3.675, 7.885, 20.262], [4.233, 9.606, 16.551], [3.457, 1.345, 16.475], [2.946, 1.581, 12.555], [7.127, 3.637, 16.439], [0.278, 3.956, 18.216], [8.926, 8.998, 14.757], [1.891, 4.986, 14.588], [4.451, 5.271, 15.268], [10.172, 9.439, 16.483], [8.543, 2.157, 15.812]]}, "structure_after_r2SCAN": {"cell_angstrom": [10.5, 10.5, 29.0], "elements": "Si O Si Si Si O O Si O O Si O O O O O Si O Si O O O O Si O Si Si O O O O Si O O O Si Si Si O O O Si Si Si Si O Si O O O O O O Si O O Si O O O O O O O O O Si O O Si O O Hf Hf O O O O Hf O Hf O O O O O O O Hf O O O O Hf Hf O O O Hf Hf O O Hf Hf O O O Hf O O O O O O O Hf Hf O Hf O O O O O O O O Hf O Hf O Hf Hf O O Hf O Hf O Hf O Hf Hf O Rb Rb O O Rb O O Eu Rb O Eu Eu O O O Eu", "tags": "0001010000011000011101010110001101000011101101101010110000110100111010112122212111221112112122221221222122112211222122111122111212112112212211111111111111111111", "positions_angstrom": [[4.517, 4.554, 6.072], [3.075, 4.313, 6.765], [4.161, 9.939, 6.089], [8.131, 5.778, 12.834], [8.043, 7.101, 6.154], [4.079, 0.314, 10.13], [4.951, 3.144, 5.415], [3.866, 0.668, 8.57], [1.1, 3.578, 8.432], [8.564, 9.489, 8.52], [5.426, 1.963, 6.432], [7.98, 0.057, 11.01], [9.513, 4.92, 12.675], [9.339, 2.092, 8.16], [1.422, 2.11, 6.324], [8.844, 5.83, 5.558], [1.598, 0.598, 6.905], [7.537, 5.63, 11.292], [3.397, 9.324, 10.714], [8.384, 7.281, 13.176], [9.036, 8.365, 6.216], [3.75, 4.311, 12.492], [6.899, 2.22, 6.998], [1.168, 3.41, 14.374], [2.257, 0.732, 8.384], [6.552, 6.792, 10.745], [8.455, 9.231, 10.123], [7.51, 6.721, 7.652], [4.508, 1.939, 7.786], [8.569, 0.456, 6.263], [0.277, 8.87, 13.238], [0.408, 9.482, 11.786], [5.689, 4.797, 7.179], [5.515, 8.478, 14.168], [2.621, 10.382, 5.87], [6.006, 6.187, 7.951], [9.541, 4.578, 6.274], [8.461, 1.982, 6.779], [7.139, 5.013, 13.857], [5.776, 6.026, 9.522], [9.896, 8.764, 10.682], [9.264, 9.726, 7.053], [5.516, 9.732, 15.243], [3.447, 5.214, 13.749], [1.624, 3.633, 6.879], [8.423, 0.38, 13.726], [8.818, 0.801, 12.22], [5.227, 0.574, 5.617], [10.369, 0.555, 11.845], [0.638, 4.596, 6.014], [6.997, 9.698, 15.98], [5.017, 7.252, 7.23], [5.544, 7.081, 11.934], [4.624, 7.925, 12.936], [9.304, 4.631, 7.907], [4.519, 5.859, 5.081], [5.155, 7.275, 5.604], [0.322, 10.137, 7.098], [0.702, 3.075, 12.792], [4.053, 9.26, 12.23], [6.736, 7.377, 5.22], [10.346, 3.307, 15.349], [4.384, 8.617, 5.182], [4.37, 9.854, 7.728], [7.303, 8.115, 10.253], [9.97, 3.602, 10.383], [9.86, 3.514, 12.011], [8.979, 3.137, 5.757], [3.447, 6.861, 13.341], [10.008, 3.449, 8.792], [1.843, 9.678, 11.077], [2.222, 2.286, 14.802], [3.668, 2.631, 22.04], [1.911, 6.36, 19.399], [8.912, 1.22, 21.555], [3.671, 1.259, 23.515], [1.921, 3.749, 21.738], [3.618, -0.096, 19.795], [0.17, 2.634, 22.036], [5.751, 9.929, 18.52], [5.278, 1.057, 19.479], [5.05, 2.199, 17.8], [5.417, 1.22, 21.554], [3.666, 6.518, 23.486], [0.186, 2.38, 19.79], [5.263, 7.511, 17.904], [7.138, 7.572, 19.778], [1.924, 9.005, 21.726], [5.452, 6.26, 19.463], [8.745, 4.758, 17.906], [7.169, 4.079, 23.559], [2.179, 5.076, 17.767], [3.666, 4.076, 23.56], [0.172, 7.889, 22.006], [5.417, 5.227, 23.124], [8.917, 3.746, 21.744], [1.892, 7.884, 18.042], [3.675, 9.315, 23.544], [8.922, -0.036, 23.132], [10.48, 8.869, 18.155], [5.417, 3.747, 21.748], [0.171, 4.079, 23.553], [7.172, 7.885, 22.011], [3.687, 3.84, 18.33], [0.168, 6.519, 23.478], [5.414, 6.474, 21.532], [3.669, 2.468, 19.933], [7.133, 8.467, 17.765], [5.426, 9.003, 21.729], [1.921, 6.478, 21.528], [0.311, -0.067, 19.398], [8.823, 2.098, 17.692], [7.166, 1.261, 23.516], [0.173, 9.316, 23.544], [0.171, 1.26, 23.506], [9.079, 1.041, 19.431], [3.673, 7.886, 22.008], [7.166, 6.519, 23.487], [7.187, 3.594, 18.223], [3.719, 5.158, 19.78], [9.011, 7.463, 17.939], [7.153, 2.109, 19.771], [8.913, 6.475, 21.529], [7.176, 9.316, 23.55], [0.231, 5.198, 19.515], [7.093, 4.98, 19.738], [2.216, 2.463, 17.82], [1.92, 5.227, 23.117], [0.136, 7.641, 19.925], [7.166, 2.632, 22.041], [2.357, -0.073, 17.684], [6.327, 5.36, 15.654], [8.919, 5.226, 23.119], [5.173, 0.703, 14.685], [8.504, 9.88, 18.555], [5.424, -0.036, 23.133], [1.925, 1.222, 21.553], [8.929, 6.152, 19.442], [8.921, 9.004, 21.727], [1.924, -0.035, 23.13], [7.196, 7.027, 16.159], [1.981, 1.088, 19.356], [3.755, 8.974, 18.299], [5.486, 4.823, 17.761], [1.804, 7.702, 15.288], [5.98, 3.27, 11.472], [8.629, 2.442, 12.243], [3.621, 8.069, 9.847], [2.543, 5.745, 10.339], [3.698, 7.658, 19.91], [4.254, 9.437, 16.261], [3.503, 1.202, 16.202], [3.04, 1.547, 12.393], [7.078, 3.516, 16.138], [0.272, 3.747, 17.826], [8.828, 8.788, 14.637], [1.905, 4.888, 14.34], [4.466, 5.175, 15.021], [10.212, 9.275, 16.264], [8.478, 2.0, 15.482]]}, "run_times": ["melt and quench of 2 cells with the learned potential PET-MAD, 64 runs (160 atoms): 1,997 to 6,272 s each on 4 vCPUs (AMD EPYC, Intel Xeon).", "r²SCAN relaxation in VASP, 124 runs (160 atoms): 859 to 5,820 s each on 16 vCPUs (AMD EPYC, Intel Xeon).", "HSE06 single point in VASP, 4 runs (160 atoms): 1,174 to 1,704 s each on 16 vCPUs (AMD EPYC).", "r²SCAN relaxation in VASP, with no result as it passed its time limit: 24,004 s on 16 vCPUs (AMD EPYC)."]}